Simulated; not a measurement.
{"formula": "In2Ga4O9", "space_group": "P-3c1", "property": "effective masses", "method": {"name": "r²SCAN without spin–orbit coupling or phonons, as the bare bands' conductivity masses, averaged over each edge's carriers at 300 K", "program": "The DFT code and BoltzTraP2 26.3.1", "known_error": "We have no test on bands as narrow as its holes', whose masses depend strongly on the functional, and whose real carriers often hop as small polarons, while in our tests the electrons' masses of 12 semiconductors were 8% off HSE06's."}, "notes": ["A carrier's mass is the harmonic mean over directions.", "The distance to the next band is the least at one k-point, among the states within 0.1 eV of the edge.", "Coordinates of k are in the reciprocal axes of the conventional cell.", "The remaining notes are on the crystal's structure and ground state.", "The gap in r²SCAN is typically 20 to 30% too narrow, by our tests."], "structure": {"cell": {"a": 5.158, "c": 13.838}, "sites": [["In", "4c", 0, 0, 0.1397], ["Ga", "4d", "1/3", "2/3", 0.019], ["Ga", "4d", "1/3", "2/3", 0.3108], ["O", "6f", 0.6785, 0, 0.25], ["O", "12g", 0.0295, 0.3876, 0.419]], "relaxed_in": "r²SCAN", "starting_structure": "a calculated one from the Alexandria database"}, "values": {"electron_mass_mₑ": 0.23, "electron_density_of_states_mass_mₑ": 0.23, "effective_density_of_conduction_states_at_300_K_per_cm3": 2.7e+18, "conduction_bottom_at": "Γ", "distance_to_the_next_conduction_band_eV": 1.42, "hole_mass_mₑ": 4.1, "hole_masses_by_direction_mₑ": {"in the ab plane": 4.7, "along c": 3.4}, "hole_density_of_states_mass_mₑ": 13, "effective_density_of_valence_states_at_300_K_per_cm3": 1.2e+21, "valence_top_at": "near k = (0.17, 0.17, 0)", "distance_to_the_next_valence_band_eV": 0.0}, "ground_state": {"method": "r²SCAN", "program": "dft", "energy_above_hull_meV_per_atom": 51, "magnetic_order": "none"}, "run_times": {"this_property": ["r²SCAN single point with band energies, 6 runs (30 atoms, 36 k-points): from 11 s (bands at 25 k-points) to 49 s (bands at 320 k-points) on 16 vCPUs (AMD EPYC), summing to 2.8 min.", "r²SCAN single point with band energies (30 atoms, 36 k-points, bands at 1 k-point): 11 s on 4 vCPUs (AMD EPYC).", "BoltzTraP2, band interpolation and Boltzmann transport (30 atoms, 14 bands, 472 irreducible k-points): 28 s on 4 vCPUs (AMD EPYC).", "Together these used 47 vCPU-minutes."]}}